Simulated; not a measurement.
{"formula": "BaSbCl", "space_group": "P2_1/m", "property": "band gap", "method": {"name": "HSE06, without phonons or spin–orbit coupling, but for the values that name the coupling", "program": "dft", "known_error": "In our tests HSE06 closed several narrow gaps, of up to 0.3 eV, and an optical one of 0.75 eV. A zero can also be false where the real crystal has a lower symmetry."}, "notes": ["The calculation keeps the crystal's symmetry, so it could miss a gap that needs orbitals or charges to order, or atoms to pair.", "The change that spin–orbit coupling makes to the gap is from HSE06 made self-consistent with it.", "A gap that the coupling opens usually lies between inverted bands.", "The remaining notes are on the crystal's structure and ground state.", "The ground state's two gaps alone don't show whether spin–orbit coupling has inverted the bands."], "caution": "The crystal's structure or ground state is in some doubt; see the notes after the results.", "values": {"band_gap_eV": 0.0, "band_gap_with_spin_orbit_eV": 0.16}, "structure": {"cell": {"a": 4.47, "b": 4.369, "c": 9.713, "beta": 91.09}, "sites": [["Ba", "2e", 0.2391, 0.25, 0.2883], ["Sb", "2e", 0.7153, 0.25, 0.0034], ["Cl", "2e", 0.2551, 0.25, 0.6175]], "relaxed_in": "r²SCAN+rVV10", "starting_structure": "a guess, made by putting other elements into another crystal's structure, and relaxing or resizing it with learned potentials"}, "ground_state": {"method": "r²SCAN+rVV10", "program": "dft", "energy_above_hull_meV_per_atom": 0, "band_gap_eV": 0.0, "band_gap_with_spin_orbit_eV": 0.14, "magnetic_order": "none"}, "notes_on_the_results": {"notes": ["The valence and conduction bands overlap, by at least 0.05 eV.", "The remaining notes are on the crystal's structure and ground state.", "The ground state's bands, in r²SCAN+rVV10, touch or overlap only slightly, and that functional can close a real gap."]}, "run_times": {"this_property": ["HSE06 single point with band energies (6 atoms, 72 k-points, bands at 10 k-points): 20 s on 16 vCPUs (Intel Xeon).", "HSE06+SOC single point with band energies, 4 runs (6 atoms, 72 k-points): from 2.2 min (bands at 2 k-points) to 7.2 min (bands at 15 k-points) on 16 vCPUs (Intel Xeon), summing to 16 min.", "Together these used 4.5 vCPU-hours."]}}